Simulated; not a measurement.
{"material": "amorphous Ga₂Si₂O₇ on GaN", "family": "amorphous insulators on GaN and silicon carbide", "design": {"channel": "GaN", "host": "Ga", "guest": "Si", "share": 0.5, "nitrogen": 0}, "what": "one periodic stack of amorphous Ga₂Si₂O₇ and GaN(0001), with two interfaces", "formula": "Ga142H18N120O86Si22", "method": "Quenched from the melt with the learned potential PET-MAD, and partly relaxed in r²SCAN with the channel's inner planes held. The barriers use this stack's line-up, HSE06 edges for the channel, and dielectric-dependent PBE0 edges for the vibrating glass. The channel is two mirrored halves, whose backs are capped with hydrogen and face each other across a gap.", "check_against_measurements": {"summary": "Barriers for holes were compared with 18 photoemission values from three groups, mostly of simple oxides on GaN. A change of insulator within one group's values was 0.63 eV off, against 1.03 eV for predicting no change, but among the metal oxides alone it was hardly better than predicting no change. Barriers for electrons failed the same check (1.6 eV off, no better than no change), and oxynitrides, the interface's own dipole and the other properties are unchecked.", "properties": {"barrier for holes": {"bar": "missed, with an error in a change of 0.63 eV, where 0.5 was allowed and predicting no change gives 1.03", "least_change_taken_as_resolved": "0.65 eV"}}, "failed": {"barrier for electrons": "an error in a change of 1.63 eV, against a bar of 0.50 and 1.60 for predicting no change"}}, "known_limit": "Against 12 measured cases on GaN and SiC, ten of this method's conduction edges were within about 0.8 eV, as often high as low. MgO's was about 3 eV too low, and that of an oxide of Al and Ti 1.5 eV too high. So a change in the barrier for electrons between insulators was no better than predicting none.", "caveats": ["By our own rule, a cell is partly crystallised if its cations' strongest Bragg peak is over half a perfect crystal's. Glassy ones have 0.15 to 0.4 of it, and some lie between.", "The hybrid's gaps of these glasses can miss those of real films by about 2 eV either way. Silica's is 9.9 eV against a measured 8.9 (Afanas'ev and Stesmans, 2000), and MgO's barriers on GaN are 2.3 eV for holes and 0.1 for electrons, against a measured 1.2 and 2.8 (Supardan and colleagues, 2019)."], "against_photoemission": "This very pair wasn't compared. In the check's Ga₂O₃ on GaN, the insulator's conduction edge over the channel's valence edge is 0.38 eV below one group's measured value, and the barrier for holes is within 0.1 eV of one group's measured value. In the check's SiO₂ on GaN, the barrier for holes is within 0.1 eV of the median of 2 series of measurements (whose values span 1.2 eV). This design may miss by another amount.", "quench_ps": 13.8, "partly_crystallised": false, "strongest_bragg_peak_of_the_cations": 0.191, "barriers_ev": {"electrons": 2.634, "holes": 1.05}, "r2scan_gap_at_one_k_point_ev": 1.414, "largest_force_left_ev_angstrom": 0.085, "structure_from_learned_potential": {"lattice_angstrom": [[9.567, 5.524, 0.0], [-9.567, 5.524, 0.0], [0.0, 0.0, 47.788]], "sites_fractional": [["Ga", 0.9951, 0.4965, 0.586], ["Ga", 0.1651, 0.83, 0.5895], ["Ga", 0.9971, 0.0009, 0.581], ["Ga", 0.1664, 0.339, 0.5857], ["Ga", 0.3346, 0.6712, 0.583], ["Ga", 0.3348, 0.1654, 0.5874], ["Ga", 0.4978, 0.5019, 0.585], ["Ga", 0.6711, 0.8353, 0.5897], ["Ga", 0.4982, 0.9986, 0.5873], ["Ga", 0.6607, 0.3349, 0.5887], ["Ga", 0.833, 0.6661, 0.5886], ["Ga", 0.8358, 0.1688, 0.5869], ["N", 0.1621, 0.6659, 0.5733], ["N", 0.3281, 0.9952, 0.5738], ["N", 0.1664, 0.1691, 0.5749], ["N", 0.3305, 0.5012, 0.5713], ["N", 0.5072, 0.8355, 0.5734], ["N", 0.4956, 0.3339, 0.5728], ["N", 0.6701, 0.6696, 0.5744], ["N", 0.8313, 0.0007, 0.5727], ["N", 0.667, 0.1688, 0.5752], ["N", 0.8293, 0.4997, 0.5741], ["N", 0.0016, 0.8346, 0.5747], ["N", 0.9996, 0.3344, 0.5725], ["Ga", 0.1655, 0.6667, 0.5325], ["Ga", 0.3323, 0.9987, 0.5332], ["Ga", 0.1686, 0.1685, 0.5325], ["Ga", 0.3332, 0.5, 0.5315], ["Ga", 0.5023, 0.8344, 0.5327], ["Ga", 0.5, 0.3335, 0.5326], ["Ga", 0.6677, 0.6679, 0.5334], ["Ga", 0.8311, 0.9997, 0.532], ["Ga", 0.6666, 0.1674, 0.5336], ["Ga", 0.8319, 0.4995, 0.5332], ["Ga", 0.0006, 0.8316, 0.5327], ["Ga", 0.9999, 0.3336, 0.5322], ["N", 0.0, 0.5, 0.5194], ["N", 0.1667, 0.8333, 0.5194], ["N", 0.0, 0.0, 0.5194], ["N", 0.1667, 0.3333, 0.5194], ["N", 0.3333, 0.6667, 0.5194], ["N", 0.3333, 0.1667, 0.5194], ["N", 0.5, 0.5, 0.5194], ["N", 0.6667, 0.8333, 0.5194], ["N", 0.5, 0.0, 0.5194], ["N", 0.6667, 0.3333, 0.5194], ["N", 0.8333, 0.6667, 0.5194], ["N", 0.8333, 0.1667, 0.5194], ["Ga", 0.0, 0.5, 0.4784], ["Ga", 0.1667, 0.8333, 0.4784], ["Ga", 0.0, 0.0, 0.4784], ["Ga", 0.1667, 0.3333, 0.4784], ["Ga", 0.3333, 0.6667, 0.4784], ["Ga", 0.3333, 0.1667, 0.4784], ["Ga", 0.5, 0.5, 0.4784], ["Ga", 0.6667, 0.8333, 0.4784], ["Ga", 0.5, 0.0, 0.4784], ["Ga", 0.6667, 0.3333, 0.4784], ["Ga", 0.8333, 0.6667, 0.4784], ["Ga", 0.8333, 0.1667, 0.4784], ["N", 0.1667, 0.6667, 0.465], ["N", 0.3333, 1.0, 0.465], ["N", 0.1667, 0.1667, 0.465], ["N", 0.3333, 0.5, 0.465], ["N", 0.5, 0.8333, 0.465], ["N", 0.5, 0.3333, 0.465], ["N", 0.6667, 0.6667, 0.465], ["N", 0.8333, 1.0, 0.465], ["N", 0.6667, 0.1667, 0.465], ["N", 0.8333, 0.5, 0.465], ["N", 0.0, 0.8333, 0.465], ["N", 1.0, 0.3333, 0.465], ["Ga", 0.1667, 0.6667, 0.4241], ["Ga", 0.3333, 1.0, 0.4241], ["Ga", 0.1667, 0.1667, 0.4241], ["Ga", 0.3333, 0.5, 0.4241], ["Ga", 0.5, 0.8333, 0.4241], ["Ga", 0.5, 0.3333, 0.4241], ["Ga", 0.6667, 0.6667, 0.4241], ["Ga", 0.8333, 1.0, 0.4241], ["Ga", 0.6667, 0.1667, 0.4241], ["Ga", 0.8333, 0.5, 0.4241], ["Ga", 0.0, 0.8333, 0.4241], ["Ga", 1.0, 0.3333, 0.4241], ["N", 0.0, 0.5, 0.4107], ["N", 0.1667, 0.8333, 0.4107], ["N", 0.0, 0.0, 0.4107], ["N", 0.1667, 0.3333, 0.4107], ["N", 0.3333, 0.6667, 0.4107], ["N", 0.3333, 0.1667, 0.4107], ["N", 0.5, 0.5, 0.4107], ["N", 0.6667, 0.8333, 0.4107], ["N", 0.5, 0.0, 0.4107], ["N", 0.6667, 0.3333, 0.4107], ["N", 0.8333, 0.6667, 0.4107], ["N", 0.8333, 0.1667, 0.4107], ["Ga", 0.0, 0.5, 0.3697], ["Ga", 0.1667, 0.8333, 0.3697], ["Ga", 0.0, 0.0, 0.3697], ["Ga", 0.1667, 0.3333, 0.3697], ["Ga", 0.3333, 0.6667, 0.3697], ["Ga", 0.3333, 0.1667, 0.3697], ["Ga", 0.5, 0.5, 0.3697], ["Ga", 0.6667, 0.8333, 0.3697], ["Ga", 0.5, 0.0, 0.3697], ["Ga", 0.6667, 0.3333, 0.3697], ["Ga", 0.8333, 0.6667, 0.3697], ["Ga", 0.8333, 0.1667, 0.3697], ["N", 0.1667, 0.6667, 0.3563], ["N", 0.3333, 1.0, 0.3563], ["N", 0.1667, 0.1667, 0.3563], ["N", 0.3333, 0.5, 0.3563], ["N", 0.5, 0.8333, 0.3563], ["N", 0.5, 0.3333, 0.3563], ["N", 0.6667, 0.6667, 0.3563], ["N", 0.8333, 1.0, 0.3563], ["N", 0.6667, 0.1667, 0.3563], ["N", 0.8333, 0.5, 0.3563], ["N", 0.0, 0.8333, 0.3563], ["N", 1.0, 0.3333, 0.3563], ["H", 0.3333, 1.0, 0.335], ["H", 0.1667, 0.1667, 0.335], ["H", 0.3333, 0.5, 0.335], ["H", 0.5, 0.8333, 0.335], ["H", 0.6667, 0.6667, 0.335], ["H", 0.6667, 0.1667, 0.335], ["H", 0.8333, 0.5, 0.335], ["H", 0.0, 0.8333, 0.335], ["H", 1.0, 0.3333, 0.335], ["Ga", 0.0014, 0.4939, 0.0013], ["Ga", 0.1789, 0.833, 1.0], ["Ga", 0.0029, 0.9964, 0.0037], ["Ga", 0.1677, 0.3316, 0.0013], ["Ga", 0.3418, 0.6656, 0.9962], ["Ga", 0.3378, 0.1651, 0.0026], ["Ga", 0.4966, 0.4913, 0.0005], ["Ga", 0.651, 0.8187, 0.9967], ["Ga", 0.5041, 0.0053, 0.9993], ["Ga", 0.6685, 0.3339, 0.0034], ["Ga", 0.8381, 0.6613, 0.9973], ["Ga", 0.8369, 0.164, 0.0027], ["N", 0.1718, 0.6619, 0.0119], ["N", 0.3387, 0.0015, 0.0152], ["N", 0.1684, 0.1636, 0.0133], ["N", 0.3347, 0.5007, 0.0132], ["N", 0.4997, 0.8364, 0.0129], ["N", 0.5007, 0.3299, 0.016], ["N", 0.6687, 0.6626, 0.0105], ["N", 0.8288, 0.9861, 0.012], ["N", 0.6709, 0.1685, 0.0149], ["N", 0.8385, 0.5006, 0.0139], ["N", 0.0058, 0.83, 0.0119], ["N", 0.0011, 0.3297, 0.0156], ["Ga", 0.1685, 0.666, 0.0535], ["Ga", 0.3347, 0.0002, 0.055], ["Ga", 0.1677, 0.1673, 0.055], ["Ga", 0.3337, 0.5014, 0.054], ["Ga", 0.4996, 0.8338, 0.0537], ["Ga", 0.5001, 0.3332, 0.0557], ["Ga", 0.6674, 0.6666, 0.0531], ["Ga", 0.8313, 0.9972, 0.0542], ["Ga", 0.6663, 0.1665, 0.055], ["Ga", 0.8344, 0.5005, 0.0546], ["Ga", 0.0008, 0.8315, 0.0541], ["Ga", 0.0, 0.3333, 0.0553], ["N", 0.0, 0.5, 0.0677], ["N", 0.1667, 0.8333, 0.0677], ["N", 0.0, 0.0, 0.0677], ["N", 0.1667, 0.3333, 0.0677], ["N", 0.3333, 0.6667, 0.0677], ["N", 0.3333, 0.1667, 0.0677], ["N", 0.5, 0.5, 0.0677], ["N", 0.6667, 0.8333, 0.0677], ["N", 0.5, 0.0, 0.0677], ["N", 0.6667, 0.3333, 0.0677], ["N", 0.8333, 0.6667, 0.0677], ["N", 0.8333, 0.1667, 0.0677], ["Ga", 0.0, 0.5, 0.1087], ["Ga", 0.1667, 0.8333, 0.1087], ["Ga", 0.0, 0.0, 0.1087], ["Ga", 0.1667, 0.3333, 0.1087], ["Ga", 0.3333, 0.6667, 0.1087], ["Ga", 0.3333, 0.1667, 0.1087], ["Ga", 0.5, 0.5, 0.1087], ["Ga", 0.6667, 0.8333, 0.1087], ["Ga", 0.5, 0.0, 0.1087], ["Ga", 0.6667, 0.3333, 0.1087], ["Ga", 0.8333, 0.6667, 0.1087], ["Ga", 0.8333, 0.1667, 0.1087], ["N", 0.1667, 0.6667, 0.1221], ["N", 0.3333, 1.0, 0.1221], ["N", 0.1667, 0.1667, 0.1221], ["N", 0.3333, 0.5, 0.1221], ["N", 0.5, 0.8333, 0.1221], ["N", 0.5, 0.3333, 0.1221], ["N", 0.6667, 0.6667, 0.1221], ["N", 0.8333, 1.0, 0.1221], ["N", 0.6667, 0.1667, 0.1221], ["N", 0.8333, 0.5, 0.1221], ["N", 0.0, 0.8333, 0.1221], ["N", 1.0, 0.3333, 0.1221], ["Ga", 0.1667, 0.6667, 0.163], ["Ga", 0.3333, 1.0, 0.163], ["Ga", 0.1667, 0.1667, 0.163], ["Ga", 0.3333, 0.5, 0.163], ["Ga", 0.5, 0.8333, 0.163], ["Ga", 0.5, 0.3333, 0.163], ["Ga", 0.6667, 0.6667, 0.163], ["Ga", 0.8333, 1.0, 0.163], ["Ga", 0.6667, 0.1667, 0.163], ["Ga", 0.8333, 0.5, 0.163], ["Ga", 0.0, 0.8333, 0.163], ["Ga", 1.0, 0.3333, 0.163], ["N", 0.0, 0.5, 0.1764], ["N", 0.1667, 0.8333, 0.1764], ["N", 0.0, 0.0, 0.1764], ["N", 0.1667, 0.3333, 0.1764], ["N", 0.3333, 0.6667, 0.1764], ["N", 0.3333, 0.1667, 0.1764], ["N", 0.5, 0.5, 0.1764], ["N", 0.6667, 0.8333, 0.1764], ["N", 0.5, 0.0, 0.1764], ["N", 0.6667, 0.3333, 0.1764], ["N", 0.8333, 0.6667, 0.1764], ["N", 0.8333, 0.1667, 0.1764], ["Ga", 0.0, 0.5, 0.2174], ["Ga", 0.1667, 0.8333, 0.2174], ["Ga", 0.0, 0.0, 0.2174], ["Ga", 0.1667, 0.3333, 0.2174], ["Ga", 0.3333, 0.6667, 0.2174], ["Ga", 0.3333, 0.1667, 0.2174], ["Ga", 0.5, 0.5, 0.2174], ["Ga", 0.6667, 0.8333, 0.2174], ["Ga", 0.5, 0.0, 0.2174], ["Ga", 0.6667, 0.3333, 0.2174], ["Ga", 0.8333, 0.6667, 0.2174], ["Ga", 0.8333, 0.1667, 0.2174], ["N", 0.1667, 0.6667, 0.2308], ["N", 0.3333, 1.0, 0.2308], ["N", 0.1667, 0.1667, 0.2308], ["N", 0.3333, 0.5, 0.2308], ["N", 0.5, 0.8333, 0.2308], ["N", 0.5, 0.3333, 0.2308], ["N", 0.6667, 0.6667, 0.2308], ["N", 0.8333, 1.0, 0.2308], ["N", 0.6667, 0.1667, 0.2308], ["N", 0.8333, 0.5, 0.2308], ["N", 0.0, 0.8333, 0.2308], ["N", 1.0, 0.3333, 0.2308], ["H", 0.3333, 1.0, 0.2521], ["H", 0.1667, 0.1667, 0.2521], ["H", 0.3333, 0.5, 0.2521], ["H", 0.5, 0.8333, 0.2521], ["H", 0.6667, 0.6667, 0.2521], ["H", 0.6667, 0.1667, 0.2521], ["H", 0.8333, 0.5, 0.2521], ["H", 0.0, 0.8333, 0.2521], ["H", 1.0, 0.3333, 0.2521], ["O", 0.9867, 0.353, 0.771], ["O", 0.5169, 0.9139, 0.8726], ["Ga", 0.4266, 0.486, 0.8347], ["Si", 0.0781, 0.2434, 0.9009], ["Si", 0.3096, 0.4816, 0.7275], ["O", 0.3443, 0.7963, 0.6791], ["Ga", 0.3381, 0.8344, 0.6411], ["O", 0.0445, 0.5991, 0.8139], ["O", 0.1081, 0.68, 0.7546], ["O", 0.6556, 0.373, 0.9654], ["O", 0.9296, 0.5495, 0.9102], ["O", 0.1548, 0.3501, 0.7259], ["Ga", 0.8606, 0.5938, 0.8158], ["Si", 0.3405, 0.5344, 0.6341], ["O", 0.7773, 0.3137, 0.6865], ["O", 0.8057, 0.8676, 0.9403], ["O", 0.8424, 0.5241, 0.779], ["O", 0.9874, 0.4588, 0.962], ["Si", 0.6422, 0.1555, 0.6804], ["O", 0.7733, 0.141, 0.8612], ["Si", 0.7052, 0.1355, 0.9468], ["O", 0.6194, 0.6122, 0.8325], ["O", 0.7698, 0.0929, 0.7721], ["O", 0.6765, 0.9013, 0.8325], ["Si", 0.1055, 0.4236, 0.9478], ["O", 0.4427, 0.4163, 0.9658], ["Ga", 0.9663, 0.9021, 0.7046], ["O", 0.6222, 0.3424, 0.6253], ["O", 0.0416, 0.2319, 0.868], ["O", 0.8766, 0.6552, 0.9599], ["Si", 0.4797, 0.2538, 0.6437], ["O", 0.99, 0.2178, 0.6704], ["Ga", 0.7269, 0.1708, 0.7404], ["Si", 0.4978, 0.3214, 0.9514], ["O", 0.2699, 0.8664, 0.9661], ["O", 0.19, 0.3944, 0.6244], ["O", 0.4754, 0.5401, 0.6211], ["O", 0.7487, 0.908, 0.885], ["Si", 0.2587, 0.624, 0.6838], ["O", 0.3858, 0.3832, 0.804], ["O", 0.6703, 0.0059, 0.9237], ["Si", 0.9323, 0.1966, 0.7836], ["O", 0.3349, 0.2433, 0.7569], ["O", 0.2233, 0.2505, 0.9056], ["O", 0.7327, 0.5851, 0.8873], ["O", 0.8852, 0.9102, 0.6706], ["Ga", 0.1567, 0.1198, 0.7514], ["Si", 0.8008, 0.9675, 0.9162], ["O", 0.3712, 0.5029, 0.7588], ["O", 0.5546, 0.0587, 0.9625], ["O", 0.5016, 0.7209, 0.9654], ["O", 0.3103, 0.9153, 0.7344], ["O", 0.6195, 0.419, 0.6972], ["O", 0.156, 0.7859, 0.6291], ["O", 0.556, 0.8464, 0.7343], ["O", 0.8652, 0.6833, 0.6268], ["O", 0.9573, 0.6447, 0.8582], ["Ga", 0.4025, 0.3834, 0.8995], ["O", 0.8285, 0.1438, 0.9654], ["O", 0.8369, 0.113, 0.7218], ["O", 0.7388, 0.8352, 0.7799], ["O", 0.687, 0.0551, 0.6655], ["Si", 0.9313, 0.2533, 0.8494], ["O", 0.4363, 0.5453, 0.9173], ["O", 0.664, 0.2699, 0.7579], ["O", 0.2877, 0.6117, 0.7164], ["O", 0.5085, 0.3252, 0.9186], ["Si", 0.2757, 0.9913, 0.9469], ["Si", 0.4087, 0.6429, 0.9369], ["O", 0.118, 0.9684, 0.9506], ["O", 0.1052, 0.5509, 0.6694], ["O", 0.7395, 0.8682, 0.6265], ["Ga", 0.0167, 0.5287, 0.7762], ["O", 0.2041, 0.6931, 0.8627], ["Si", 0.4216, 0.3958, 0.7713], ["O", 0.9, 0.178, 0.6227], ["O", 0.423, 0.4689, 0.7085], ["O", 0.0158, 0.1138, 0.7742], ["O", 0.3733, 0.1557, 0.9628], ["O", 0.3483, 0.5624, 0.8548], ["O", 0.9656, 0.468, 0.6245], ["O", 0.3979, 0.7493, 0.9135], ["O", 0.8198, 0.4943, 0.7288], ["O", 0.3548, 0.9985, 0.9179], ["O", 0.7478, 0.2705, 0.9287], ["Ga", 0.4787, 0.9422, 0.9105], ["O", 0.0815, 0.3827, 0.9153], ["Ga", 0.7314, 0.9266, 0.7468], ["Si", 0.6835, 0.9702, 0.8618], ["O", 0.7321, 0.4334, 0.8317], ["Ga", 0.8323, 0.4557, 0.9403], ["Ga", 0.7678, 0.7435, 0.65], ["O", 0.1022, 0.9237, 0.761], ["Ga", 0.4463, 0.8998, 0.7182], ["O", 0.513, 0.1615, 0.6658], ["Ga", 0.8326, 0.0404, 0.6524], ["Ga", 0.3694, 0.7113, 0.8723], ["Si", 0.7802, 0.4596, 0.696], ["Ga", 0.947, 0.8205, 0.9381], ["O", 0.9842, 0.4177, 0.8536], ["O", 0.9484, 0.1087, 0.9157], ["O", 0.336, 0.5514, 0.6672], ["O", 0.3321, 0.6712, 0.6223], ["Si", 0.524, 0.4761, 0.6837], ["O", 0.9382, 0.2113, 0.8174], ["O", 0.8747, 0.5873, 0.6757], ["Si", 0.7168, 0.4331, 0.7565], ["O", 0.4364, 0.3556, 0.6604], ["O", 0.48, 0.9735, 0.6242], ["O", 0.8886, 0.7714, 0.8085], ["Si", 0.0609, 0.5846, 0.8481], ["Ga", 0.648, 0.483, 0.8569], ["Ga", 0.0172, 0.3519, 0.6443], ["O", 0.6228, 0.6312, 0.6717], ["O", 0.1228, 0.3087, 0.9648], ["Ga", 0.0162, 0.2062, 0.7078], ["O", 0.5814, 0.0905, 0.7119], ["O", 0.0888, 0.0878, 0.7146], ["Si", 0.1452, 0.8242, 0.7395], ["O", 0.4587, 0.3857, 0.8634], ["O", 0.8471, 0.8545, 0.7348], ["O", 0.343, 0.1554, 0.6249], ["O", 0.0611, 0.8098, 0.7107], ["O", 0.976, 0.805, 0.9018], ["Ga", 0.9137, 0.8551, 0.7721], ["Si", 0.8989, 0.6479, 0.89], ["Ga", 0.7189, 0.7803, 0.8162], ["O", 0.5892, 0.4612, 0.7634], ["O", 0.255, 0.5735, 0.954], ["Ga", 0.9935, 0.6242, 0.6465]]}, "structure_after_r2scan": {"lattice_angstrom": [[9.567, 5.524, 0.0], [-9.567, 5.524, 0.0], [0.0, 0.0, 47.788]], "sites_fractional": [["Ga", 0.9935, 0.4957, 0.5861], ["Ga", 0.1625, 0.829, 0.5895], ["Ga", 0.9958, 0.0013, 0.5817], ["Ga", 0.1646, 0.3386, 0.5862], ["Ga", 0.3329, 0.6706, 0.5833], ["Ga", 0.3334, 0.1652, 0.5874], ["Ga", 0.4964, 0.5019, 0.5852], ["Ga", 0.6696, 0.8351, 0.5897], ["Ga", 0.4953, 0.9976, 0.5878], ["Ga", 0.6593, 0.3348, 0.5891], ["Ga", 0.8302, 0.6658, 0.5888], ["Ga", 0.8349, 0.1686, 0.5875], ["N", 0.1607, 0.6654, 0.5733], ["N", 0.3258, 0.9949, 0.5737], ["N", 0.1652, 0.1694, 0.5748], ["N", 0.3288, 0.5009, 0.5715], ["N", 0.5053, 0.8352, 0.5735], ["N", 0.4948, 0.3342, 0.5728], ["N", 0.6682, 0.6693, 0.5743], ["N", 0.8301, 0.0007, 0.5728], ["N", 0.6652, 0.1682, 0.5756], ["N", 0.8278, 0.4998, 0.5742], ["N", 0.9993, 0.8342, 0.5749], ["N", 0.9984, 0.334, 0.5726], ["Ga", 0.1653, 0.6666, 0.5327], ["Ga", 0.3321, 0.9987, 0.5333], ["Ga", 0.1683, 0.1686, 0.5327], ["Ga", 0.333, 0.5, 0.5317], ["Ga", 0.5022, 0.8346, 0.533], ["Ga", 0.4999, 0.3336, 0.5328], ["Ga", 0.6675, 0.6678, 0.5334], ["Ga", 0.8311, 0.9999, 0.5322], ["Ga", 0.6663, 0.1673, 0.534], ["Ga", 0.8316, 0.4996, 0.5334], ["Ga", 0.0004, 0.8318, 0.533], ["Ga", 0.9998, 0.3336, 0.5324], ["N", 0.0, 0.5, 0.5194], ["N", 0.1667, 0.8333, 0.5194], ["N", 0.0, 0.0, 0.5194], ["N", 0.1667, 0.3333, 0.5194], ["N", 0.3333, 0.6667, 0.5194], ["N", 0.3333, 0.1667, 0.5194], ["N", 0.5, 0.5, 0.5194], ["N", 0.6667, 0.8333, 0.5194], ["N", 0.5, 0.0, 0.5194], ["N", 0.6667, 0.3333, 0.5194], ["N", 0.8333, 0.6667, 0.5194], ["N", 0.8333, 0.1667, 0.5194], ["Ga", 0.0, 0.5, 0.4784], ["Ga", 0.1667, 0.8333, 0.4784], ["Ga", 0.0, 0.0, 0.4784], ["Ga", 0.1667, 0.3333, 0.4784], ["Ga", 0.3333, 0.6667, 0.4784], ["Ga", 0.3333, 0.1667, 0.4784], ["Ga", 0.5, 0.5, 0.4784], ["Ga", 0.6667, 0.8333, 0.4784], ["Ga", 0.5, 0.0, 0.4784], ["Ga", 0.6667, 0.3333, 0.4784], ["Ga", 0.8333, 0.6667, 0.4784], ["Ga", 0.8333, 0.1667, 0.4784], ["N", 0.1667, 0.6667, 0.465], ["N", 0.3333, 1.0, 0.465], ["N", 0.1667, 0.1667, 0.465], ["N", 0.3333, 0.5, 0.465], ["N", 0.5, 0.8333, 0.465], ["N", 0.5, 0.3333, 0.465], ["N", 0.6667, 0.6667, 0.465], ["N", 0.8333, 1.0, 0.465], ["N", 0.6667, 0.1667, 0.465], ["N", 0.8333, 0.5, 0.465], ["N", 0.0, 0.8333, 0.465], ["N", 1.0, 0.3333, 0.465], ["Ga", 0.1667, 0.6667, 0.4241], ["Ga", 0.3333, 1.0, 0.4241], ["Ga", 0.1667, 0.1667, 0.4241], ["Ga", 0.3333, 0.5, 0.4241], ["Ga", 0.5, 0.8333, 0.4241], ["Ga", 0.5, 0.3333, 0.4241], ["Ga", 0.6667, 0.6667, 0.4241], ["Ga", 0.8333, 1.0, 0.4241], ["Ga", 0.6667, 0.1667, 0.4241], ["Ga", 0.8333, 0.5, 0.4241], ["Ga", 0.0, 0.8333, 0.4241], ["Ga", 1.0, 0.3333, 0.4241], ["N", 0.0, 0.5, 0.4107], ["N", 0.1667, 0.8333, 0.4107], ["N", 0.0, 0.0, 0.4107], ["N", 0.1667, 0.3333, 0.4107], ["N", 0.3333, 0.6667, 0.4107], ["N", 0.3333, 0.1667, 0.4107], ["N", 0.5, 0.5, 0.4107], ["N", 0.6667, 0.8333, 0.4107], ["N", 0.5, 0.0, 0.4107], ["N", 0.6667, 0.3333, 0.4107], ["N", 0.8333, 0.6667, 0.4107], ["N", 0.8333, 0.1667, 0.4107], ["Ga", 0.0, 0.5, 0.3697], ["Ga", 0.1667, 0.8333, 0.3697], ["Ga", 0.0, 0.0, 0.3697], ["Ga", 0.1667, 0.3333, 0.3697], ["Ga", 0.3333, 0.6667, 0.3697], ["Ga", 0.3333, 0.1667, 0.3697], ["Ga", 0.5, 0.5, 0.3697], ["Ga", 0.6667, 0.8333, 0.3697], ["Ga", 0.5, 0.0, 0.3697], ["Ga", 0.6667, 0.3333, 0.3697], ["Ga", 0.8333, 0.6667, 0.3697], ["Ga", 0.8333, 0.1667, 0.3697], ["N", 0.1667, 0.6667, 0.3563], ["N", 0.3333, 1.0, 0.3563], ["N", 0.1667, 0.1667, 0.3563], ["N", 0.3333, 0.5, 0.3563], ["N", 0.5, 0.8333, 0.3563], ["N", 0.5, 0.3333, 0.3563], ["N", 0.6667, 0.6667, 0.3563], ["N", 0.8333, 1.0, 0.3563], ["N", 0.6667, 0.1667, 0.3563], ["N", 0.8333, 0.5, 0.3563], ["N", 0.0, 0.8333, 0.3563], ["N", 1.0, 0.3333, 0.3563], ["H", 0.3333, 1.0, 0.335], ["H", 0.1667, 0.1667, 0.335], ["H", 0.3333, 0.5, 0.335], ["H", 0.5, 0.8333, 0.335], ["H", 0.6667, 0.6667, 0.335], ["H", 0.6667, 0.1667, 0.335], ["H", 0.8333, 0.5, 0.335], ["H", 0.0, 0.8333, 0.335], ["H", 1.0, 0.3333, 0.335], ["Ga", 0.9962, 0.4924, 0.0003], ["Ga", 0.173, 0.83, 0.0007], ["Ga", 0.0152, 0.9987, 0.9974], ["Ga", 0.1664, 0.3326, 0.0005], ["Ga", 0.3441, 0.6689, 0.9969], ["Ga", 0.3375, 0.1654, 0.0034], ["Ga", 0.4941, 0.4942, 0.0004], ["Ga", 0.6673, 0.832, 0.0006], ["Ga", 0.5039, 0.006, 0.0003], ["Ga", 0.6662, 0.3349, 0.0025], ["Ga", 0.837, 0.6644, 0.9987], ["Ga", 0.8372, 0.1655, 0.0009], ["N", 0.1703, 0.6601, 0.0115], ["N", 0.337, 0.9995, 0.0152], ["N", 0.1693, 0.1657, 0.013], ["N", 0.332, 0.5006, 0.0135], ["N", 0.5056, 0.8388, 0.0131], ["N", 0.5005, 0.3321, 0.0157], ["N", 0.6659, 0.664, 0.0115], ["N", 0.8422, 0.9944, 0.0114], ["N", 0.6716, 0.1706, 0.0145], ["N", 0.8352, 0.5002, 0.0139], ["N", 0.005, 0.8319, 0.0129], ["N", 0.9991, 0.3303, 0.0151], ["Ga", 0.1676, 0.6652, 0.0533], ["Ga", 0.3342, 0.9998, 0.0551], ["Ga", 0.1661, 0.1664, 0.0542], ["Ga", 0.3326, 0.5004, 0.054], ["Ga", 0.5001, 0.834, 0.0541], ["Ga", 0.5002, 0.3333, 0.0555], ["Ga", 0.6666, 0.6659, 0.0537], ["Ga", 0.8352, 0.9993, 0.0536], ["Ga", 0.6671, 0.1672, 0.0546], ["Ga", 0.834, 0.5002, 0.0545], ["Ga", 0.0007, 0.8336, 0.0538], ["Ga", 0.9997, 0.3332, 0.0549], ["N", 0.0, 0.5, 0.0677], ["N", 0.1667, 0.8333, 0.0677], ["N", 0.0, 0.0, 0.0677], ["N", 0.1667, 0.3333, 0.0677], ["N", 0.3333, 0.6667, 0.0677], ["N", 0.3333, 0.1667, 0.0677], ["N", 0.5, 0.5, 0.0677], ["N", 0.6667, 0.8333, 0.0677], ["N", 0.5, 0.0, 0.0677], ["N", 0.6667, 0.3333, 0.0677], ["N", 0.8333, 0.6667, 0.0677], ["N", 0.8333, 0.1667, 0.0677], ["Ga", 0.0, 0.5, 0.1087], ["Ga", 0.1667, 0.8333, 0.1087], ["Ga", 0.0, 0.0, 0.1087], ["Ga", 0.1667, 0.3333, 0.1087], ["Ga", 0.3333, 0.6667, 0.1087], ["Ga", 0.3333, 0.1667, 0.1087], ["Ga", 0.5, 0.5, 0.1087], ["Ga", 0.6667, 0.8333, 0.1087], ["Ga", 0.5, 0.0, 0.1087], ["Ga", 0.6667, 0.3333, 0.1087], ["Ga", 0.8333, 0.6667, 0.1087], ["Ga", 0.8333, 0.1667, 0.1087], ["N", 0.1667, 0.6667, 0.1221], ["N", 0.3333, 1.0, 0.1221], ["N", 0.1667, 0.1667, 0.1221], ["N", 0.3333, 0.5, 0.1221], ["N", 0.5, 0.8333, 0.1221], ["N", 0.5, 0.3333, 0.1221], ["N", 0.6667, 0.6667, 0.1221], ["N", 0.8333, 1.0, 0.1221], ["N", 0.6667, 0.1667, 0.1221], ["N", 0.8333, 0.5, 0.1221], ["N", 0.0, 0.8333, 0.1221], ["N", 1.0, 0.3333, 0.1221], ["Ga", 0.1667, 0.6667, 0.163], ["Ga", 0.3333, 1.0, 0.163], ["Ga", 0.1667, 0.1667, 0.163], ["Ga", 0.3333, 0.5, 0.163], ["Ga", 0.5, 0.8333, 0.163], ["Ga", 0.5, 0.3333, 0.163], ["Ga", 0.6667, 0.6667, 0.163], ["Ga", 0.8333, 1.0, 0.163], ["Ga", 0.6667, 0.1667, 0.163], ["Ga", 0.8333, 0.5, 0.163], ["Ga", 0.0, 0.8333, 0.163], ["Ga", 1.0, 0.3333, 0.163], ["N", 0.0, 0.5, 0.1764], ["N", 0.1667, 0.8333, 0.1764], ["N", 0.0, 0.0, 0.1764], ["N", 0.1667, 0.3333, 0.1764], ["N", 0.3333, 0.6667, 0.1764], ["N", 0.3333, 0.1667, 0.1764], ["N", 0.5, 0.5, 0.1764], ["N", 0.6667, 0.8333, 0.1764], ["N", 0.5, 0.0, 0.1764], ["N", 0.6667, 0.3333, 0.1764], ["N", 0.8333, 0.6667, 0.1764], ["N", 0.8333, 0.1667, 0.1764], ["Ga", 0.0, 0.5, 0.2174], ["Ga", 0.1667, 0.8333, 0.2174], ["Ga", 0.0, 0.0, 0.2174], ["Ga", 0.1667, 0.3333, 0.2174], ["Ga", 0.3333, 0.6667, 0.2174], ["Ga", 0.3333, 0.1667, 0.2174], ["Ga", 0.5, 0.5, 0.2174], ["Ga", 0.6667, 0.8333, 0.2174], ["Ga", 0.5, 0.0, 0.2174], ["Ga", 0.6667, 0.3333, 0.2174], ["Ga", 0.8333, 0.6667, 0.2174], ["Ga", 0.8333, 0.1667, 0.2174], ["N", 0.1667, 0.6667, 0.2308], ["N", 0.3333, 1.0, 0.2308], ["N", 0.1667, 0.1667, 0.2308], ["N", 0.3333, 0.5, 0.2308], ["N", 0.5, 0.8333, 0.2308], ["N", 0.5, 0.3333, 0.2308], ["N", 0.6667, 0.6667, 0.2308], ["N", 0.8333, 1.0, 0.2308], ["N", 0.6667, 0.1667, 0.2308], ["N", 0.8333, 0.5, 0.2308], ["N", 0.0, 0.8333, 0.2308], ["N", 1.0, 0.3333, 0.2308], ["H", 0.3333, 1.0, 0.2521], ["H", 0.1667, 0.1667, 0.2521], ["H", 0.3333, 0.5, 0.2521], ["H", 0.5, 0.8333, 0.2521], ["H", 0.6667, 0.6667, 0.2521], ["H", 0.6667, 0.1667, 0.2521], ["H", 0.8333, 0.5, 0.2521], ["H", 0.0, 0.8333, 0.2521], ["H", 1.0, 0.3333, 0.2521], ["O", 0.9678, 0.3495, 0.7719], ["O", 0.4811, 0.9094, 0.8716], ["Ga", 0.4051, 0.4889, 0.8337], ["Si", 0.0367, 0.209, 0.9007], ["Si", 0.2984, 0.4767, 0.7278], ["O", 0.3276, 0.7889, 0.6791], ["Ga", 0.3266, 0.8289, 0.6415], ["O", 0.0137, 0.5843, 0.8167], ["O", 0.0921, 0.6751, 0.7575], ["O", 0.6384, 0.3633, 0.9641], ["O", 0.9051, 0.5406, 0.9121], ["O", 0.1427, 0.348, 0.7258], ["Ga", 0.8289, 0.5793, 0.8175], ["Si", 0.3384, 0.5345, 0.6344], ["O", 0.7665, 0.3069, 0.6891], ["O", 0.7589, 0.8426, 0.941], ["O", 0.82, 0.5135, 0.7807], ["O", 0.9436, 0.4239, 0.9628], ["Si", 0.6324, 0.1503, 0.681], ["O", 0.7436, 0.1268, 0.8629], ["Si", 0.674, 0.1149, 0.9461], ["O", 0.5982, 0.6151, 0.8352], ["O", 0.7516, 0.0878, 0.7719], ["O", 0.6469, 0.8959, 0.8319], ["Si", 0.0642, 0.3962, 0.9466], ["O", 0.4358, 0.4206, 0.9659], ["Ga", 0.9536, 0.8963, 0.7059], ["O", 0.6183, 0.3437, 0.6255], ["O", 0.0105, 0.2106, 0.8675], ["O", 0.86, 0.659, 0.9616], ["Si", 0.4754, 0.2553, 0.644], ["O", 0.9842, 0.2145, 0.6711], ["Ga", 0.7131, 0.1649, 0.7397], ["Si", 0.4796, 0.3187, 0.9508], ["O", 0.234, 0.8629, 0.9648], ["O", 0.1881, 0.3944, 0.6247], ["O", 0.4742, 0.5429, 0.621], ["O", 0.698, 0.8798, 0.8846], ["Si", 0.2498, 0.6175, 0.6839], ["O", 0.377, 0.3793, 0.8045], ["O", 0.6295, 0.983, 0.9236], ["Si", 0.9119, 0.1925, 0.7842], ["O", 0.3169, 0.2353, 0.7578], ["O", 0.1846, 0.2222, 0.9065], ["O", 0.7065, 0.5799, 0.8909], ["O", 0.8767, 0.9076, 0.6714], ["Ga", 0.1375, 0.1105, 0.7536], ["Si", 0.7535, 0.9376, 0.9157], ["O", 0.3573, 0.4966, 0.7593], ["O", 0.5288, 0.0521, 0.9633], ["O", 0.4416, 0.6979, 0.9633], ["O", 0.2939, 0.9068, 0.7357], ["O", 0.612, 0.4169, 0.6972], ["O", 0.1448, 0.7788, 0.6287], ["O", 0.5425, 0.8378, 0.7342], ["O", 0.8552, 0.6796, 0.6272], ["O", 0.9244, 0.6323, 0.8604], ["Ga", 0.3603, 0.3642, 0.9], ["O", 0.7986, 0.123, 0.9644], ["O", 0.8239, 0.1054, 0.7218], ["O", 0.7232, 0.8325, 0.7807], ["O", 0.6809, 0.0563, 0.6646], ["Si", 0.8999, 0.2384, 0.8504], ["O", 0.3803, 0.5249, 0.9154], ["O", 0.6492, 0.2652, 0.7562], ["O", 0.2783, 0.6079, 0.7166], ["O", 0.479, 0.3175, 0.9181], ["Si", 0.2437, 0.9928, 0.9477], ["Si", 0.3527, 0.6247, 0.9347], ["O", 0.0824, 0.974, 0.9559], ["O", 0.0968, 0.5365, 0.669], ["O", 0.735, 0.8678, 0.6264], ["Ga", 0.9965, 0.523, 0.7786], ["O", 0.1634, 0.6718, 0.8677], ["Si", 0.4066, 0.3884, 0.7716], ["O", 0.9005, 0.1781, 0.623], ["O", 0.4123, 0.4641, 0.7089], ["O", 0.0008, 0.1158, 0.7753], ["O", 0.351, 0.1551, 0.963], ["O", 0.3219, 0.5808, 0.8453], ["O", 0.9588, 0.4641, 0.6242], ["O", 0.3628, 0.7412, 0.9114], ["O", 0.8094, 0.4969, 0.7298], ["O", 0.3187, 0.9967, 0.9183], ["O", 0.7134, 0.245, 0.9265], ["Ga", 0.4361, 0.9317, 0.9094], ["O", 0.0231, 0.3367, 0.9155], ["Ga", 0.7177, 0.9216, 0.7472], ["Si", 0.6467, 0.9572, 0.8615], ["O", 0.6961, 0.4258, 0.8344], ["Ga", 0.8003, 0.4259, 0.9386], ["Ga", 0.759, 0.7436, 0.6505], ["O", 0.0826, 0.915, 0.7626], ["Ga", 0.4298, 0.8907, 0.7198], ["O", 0.5075, 0.1622, 0.6659], ["Ga", 0.8303, 0.0426, 0.6534], ["Ga", 0.3382, 0.704, 0.8703], ["Si", 0.7722, 0.4559, 0.6971], ["Ga", 0.9126, 0.8138, 0.9397], ["O", 0.9491, 0.4008, 0.8563], ["O", 0.909, 0.0681, 0.9141], ["O", 0.3346, 0.5527, 0.6673], ["O", 0.3275, 0.6699, 0.6224], ["Si", 0.5166, 0.4753, 0.6843], ["O", 0.907, 0.2029, 0.8181], ["O", 0.8697, 0.5796, 0.6762], ["Si", 0.7013, 0.4278, 0.7566], ["O", 0.4308, 0.357, 0.6604], ["O", 0.4658, 0.9696, 0.6244], ["O", 0.8626, 0.7578, 0.8094], ["Si", 0.0256, 0.5682, 0.8509], ["Ga", 0.6192, 0.4854, 0.8595], ["Ga", 0.0165, 0.3534, 0.6456], ["O", 0.6161, 0.6309, 0.6725], ["O", 0.1039, 0.2987, 0.9648], ["Ga", 0.0047, 0.1997, 0.7088], ["O", 0.566, 0.0789, 0.7116], ["O", 0.0752, 0.0809, 0.7163], ["Si", 0.1287, 0.8168, 0.7414], ["O", 0.4262, 0.3911, 0.8644], ["O", 0.8298, 0.8444, 0.7355], ["O", 0.3399, 0.1583, 0.6248], ["O", 0.045, 0.8009, 0.7124], ["O", 0.9547, 0.7988, 0.9043], ["Ga", 0.8901, 0.8353, 0.7727], ["Si", 0.8726, 0.6403, 0.8924], ["Ga", 0.6984, 0.7782, 0.8169], ["O", 0.5731, 0.4547, 0.763], ["O", 0.1946, 0.5544, 0.9477], ["Ga", 0.9796, 0.6175, 0.6458]]}, "definitions": "The barrier for holes is the channel's valence edge less the insulator's, and that for electrons is the insulator's conduction edge less the channel's. By our own rule, the glass's valence edge passes over one filled level for every 20 anions, which in oxides usually puts it 0.2 to 0.7 eV under the highest, and with nitrogen can put it further. Its conduction edge passes over up to as many empty levels that are spread over fewer than ten atoms.", "run_times": ["r²SCAN and HSE06 on the channel's crystal (4 atoms): 11 s on 16 vCPUs (Intel Xeon).", "melt, quench and vibrations of the glass with PET-MAD, 6 runs (121 atoms): 2,472 to 2,570 s each on 4 vCPUs (AMD EPYC).", "r²SCAN relaxation of the glass in the DFT code, 6 runs (121 atoms): 271 to 536 s each on 16 vCPUs (AMD EPYC, Intel Xeon).", "levels of the glass in the DFT code, once with HSE06 and twice with dielectric-dependent PBE0, 6 runs (121 atoms): 306 to 722 s each on 16 vCPUs (AMD EPYC).", "melt and quench of the insulator on the channel with PET-MAD, 10 runs (298 atoms): 1,031 to 2,038 s each on 16 vCPUs (AMD EPYC, Intel Xeon).", "r²SCAN relaxation of the stack in the DFT code, 10 runs (388 atoms): 245 to 901 s each on 16 vCPUs (AMD EPYC, Intel Xeon)."]}